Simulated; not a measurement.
{"formula": "MnIn2HfO6", "space_group": "R3", "property": "infrared spectrum", "method": {"name": "r²SCAN+U (U = 1.7 eV on Mn), from the harmonic vibrations at Γ and the Born charges, with those charges from Berry phases, and with the electronic permittivity in HSE06", "program": "dft", "known_error": "In our tests of r²SCAN on 200 measured infrared and Raman lines of 41 crystals, half of the frequencies were within 1.6% and nine in ten within 7%, soft ones worst, but no intensity was compared with a measurement; none of those tests was on a magnet."}, "notes": ["In our tests HSE06's electronic permittivity was 5% below the measured one in MnO, and 7 to 25% below PBEsol+U's in four oxides.", "By symmetry, the optical modes are 9A + 9E, seen in both Raman and infrared spectra.", "Only a few kinds of bond are examined in naming a mode's motion, so it may also stretch others.", "The lines are at their harmonic, transverse frequencies. Stability away from Γ wasn't calculated. Intensities are areas, averaged over directions and for a mole of the formula as it's written. A relative one has the largest as 100. Brackets give the direction of the field that is absorbed. Only the main shares of the kinetic energy are given.", "The values leave out spin–orbit coupling.", "The remaining notes are on the crystal's structure and ground state.", "In our tests on oxides of divalent Mn or Ni, the gap in r²SCAN with a U was mostly too narrow, by up to 1.8 eV.", "r²SCAN+U can choose the wrong magnetic order, or give one to a crystal that really has none."], "caution": "Some of these results are doubtful; see the notes after them.", "values": {"infrared_active_lines": 18, "strongest_line_cm-1": 412, "its_intensity_km_per_mol": 1923, "total_intensity_km_per_mol": 7931, "highest_polar_longitudinal_frequency_cm-1": 672, "lines": [{"frequency_cm-1": 119, "symmetry": "A (∥ c)", "relative_intensity": 0, "raman_active": true, "kinetic_energy": "In 55%, Hf 29%"}, {"frequency_cm-1": 159, "symmetry": "E (⊥ c)", "relative_intensity": 1, "raman_active": true, "kinetic_energy": "In 52%, Hf 40%"}, {"frequency_cm-1": 164, "symmetry": "A (∥ c)", "relative_intensity": 2, "raman_active": true, "kinetic_energy": "Mn 52%, In 35%"}, {"frequency_cm-1": 182, "symmetry": "E (⊥ c)", "relative_intensity": 0, "raman_active": true, "kinetic_energy": "In 45%, Mn 39%"}, {"frequency_cm-1": 215, "symmetry": "E (⊥ c)", "relative_intensity": 6, "raman_active": true, "kinetic_energy": "In 37%, Mn 36%, O 21%"}, {"frequency_cm-1": 221, "symmetry": "A (∥ c)", "relative_intensity": 32, "raman_active": true, "kinetic_energy": "In 50%, O 26%, Mn 18%"}, {"frequency_cm-1": 250, "symmetry": "E (⊥ c)", "relative_intensity": 17, "raman_active": true, "kinetic_energy": "O 80%"}, {"frequency_cm-1": 270, "symmetry": "A (∥ c)", "relative_intensity": 45, "raman_active": true, "kinetic_energy": "O 60%, Hf 20%"}, {"frequency_cm-1": 294, "symmetry": "E (⊥ c)", "relative_intensity": 83, "raman_active": true, "kinetic_energy": "O 90%", "motion": "stretches In–O"}, {"frequency_cm-1": 367, "symmetry": "A (∥ c)", "relative_intensity": 1, "raman_active": true, "kinetic_energy": "O 99%"}, {"frequency_cm-1": 382, "symmetry": "E (⊥ c)", "relative_intensity": 45, "raman_active": true, "kinetic_energy": "O 92%", "motion": "stretches In–O"}, {"frequency_cm-1": 412, "symmetry": "E (⊥ c)", "relative_intensity": 100, "raman_active": true, "kinetic_energy": "O 95%", "motion": "stretches Hf–O"}, {"frequency_cm-1": 454, "symmetry": "A (∥ c)", "relative_intensity": 38, "raman_active": true, "kinetic_energy": "O 97%", "motion": "stretches In–O"}, {"frequency_cm-1": 462, "symmetry": "A (∥ c)", "relative_intensity": 8, "raman_active": true, "kinetic_energy": "O 98%", "motion": "stretches Hf–O and In–O"}, {"frequency_cm-1": 494, "symmetry": "E (⊥ c)", "relative_intensity": 22, "raman_active": true, "kinetic_energy": "O 97%"}, {"frequency_cm-1": 566, "symmetry": "E (⊥ c)", "relative_intensity": 10, "raman_active": true, "kinetic_energy": "O 97%", "motion": "stretches In–O"}, {"frequency_cm-1": 578, "symmetry": "A (∥ c)", "relative_intensity": 0, "raman_active": true, "kinetic_energy": "O 100%", "motion": "stretches In–O"}, {"frequency_cm-1": 656, "symmetry": "A (∥ c)", "relative_intensity": 2, "raman_active": true, "kinetic_energy": "O 100%", "motion": "stretches Hf–O"}]}, "structure": {"cell": {"a": 5.455, "c": 14.554}, "sites": [["Mn", "3a", 0, 0, 0], ["In", "3a", 0, 0, 0.2176], ["In", "3a", 0, 0, 0.718], ["Hf", "3a", 0, 0, 0.5068], ["O", "9b", 0.0003, 0.71, 0.6082], ["O", "9b", 0.0183, 0.3653, 0.7789]], "relaxed_in": "r²SCAN+U (U = 1.7 eV on Mn)", "starting_structure": "a calculated one from the Alexandria database"}, "ground_state": {"method": "r²SCAN+U", "program": "dft", "energy_above_hull_meV_per_atom": 57, "magnetic_order": "antiferromagnetic"}, "notes_on_the_results": {"notes": ["The second strongest line, at 294 cm⁻¹, is 83% as strong as the strongest, so a small error could make them change places.", "The Born charges, as means over directions and each element's atoms, are 2.49 for Mn, 3.38 for In, 4.96 for Hf and −2.37 for O. A line's dipole needn't follow from the mean Born charges, since their principal values run from −3.41 to −1.58 for O."]}, "run_times": {"this_property": ["r²SCAN+U finite-difference Γ-point phonons with their ground state (20 atoms, 64 k-points, spin-polarised): 11 min on 16 vCPUs (Intel Xeon).", "r²SCAN+U single point with Berry-phase polarisation, 21 runs (20 atoms, 6×6×6 k-mesh, spin-polarised): 32 s to 3.0 min each on 16 vCPUs (Intel Xeon), summing to 31 min.", "HSE06 single point (20 atoms, 25 k-points, spin-polarised): 54 s on 16 vCPUs (Intel Xeon).", "HSE06 DFPT permittivity and Born charges with their ground state (20 atoms, 25 k-points, further k-points of its own for the field's response, spin-polarised): 7.3 min on 32 vCPUs (Intel Xeon).", "Together these used 15 vCPU-hours."]}}